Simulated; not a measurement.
{"formula": "NbNi14Al", "space_group": "P4/mmm", "property": "relaxed structure and formation energy", "method": {"name": "r²SCAN", "program": "dft", "known_error": "On magnetic metals in our tests, it missed measured formation enthalpies by 0.08 eV per atom and volumes by 2% on average. Its competing phases and elements may have used any of our builds. Put on one zero, their energies agreed within 0.13 meV per atom in nine of ten, but about one magnetic run in fifty ended in another state."}, "notes": ["A learned potential took the relaxation's first steps, and DFT finished it. No distortion of lower symmetry was looked for, except any that an order of spins or orbitals brings, so the crystal may be unstable against one.", "The hull is built from a list of measured and predicted phases of these elements, in the same method. Most of those were relaxed by a learned potential and then loosely by DFT, which in a few left the potential's cell as it was.", "In our tests the cohesive energies of 22 transition metals missed by 0.4 eV per atom on average, and a compound carries its elements' errors in proportion.", "The states at the Fermi level are averaged over about 0.1 eV.", "A label such as Ni1 counts that element's sites, in the structure's order.", "The formation energy is relative to bcc Nb, ferromagnetic fcc Ni and fcc Al.", "Our list of phases has no other structure of this formula, so none was compared.", "r²SCAN can give a metal moments that are too large, or that the real one lacks, and can choose the wrong order."], "structure": {"cell": {"a": 5.003, "c": 7.052}, "sites": [["Nb", "1a", 0, 0, 0], ["Ni", "1b", 0, 0, 0.5], ["Ni", "1d", 0.5, 0.5, 0.5], ["Ni", "2e", 0, 0.5, 0.5], ["Ni", "2f", 0, 0.5, 0], ["Ni", "8r", 0.2525, 0.2525, 0.2574], ["Al", "1c", 0.5, 0.5, 0]], "relaxed_in": "r²SCAN", "before_relaxation": {"source": "a calculated one from the Alexandria database", "space_group": "P4/mmm", "cell": {"a": 5.064, "c": 7.117}, "sites": [["Nb", "1a", 0, 0, 0], ["Ni", "1b", 0, 0, 0.5], ["Ni", "1d", 0.5, 0.5, 0.5], ["Ni", "2e", 0, 0.5, 0.5], ["Ni", "2f", 0, 0.5, 0], ["Ni", "8r", 0.2524, 0.2524, 0.2567], ["Al", "1c", 0.5, 0.5, 0]]}}, "values": {"formation_energy_eV_per_atom": -0.139, "energy_above_hull_meV_per_atom": 47, "cohesive_energy_eV_per_atom": 4.84, "band_gap_eV": 0.0, "states_at_fermi_level_per_eV_per_atom": 1.03, "unenhanced_sommerfeld_coefficient_mJ_per_K2_per_mol_of_atoms": 2.43, "density_g_per_cm3": 8.86, "volume_Å3_per_atom": 11.03, "magnetic_order": "ferromagnetic", "kind_of_order_is_decided_in_this_method": true, "net_moment_μB_per_formula_unit": 6.41, "dimensions_of_bonding": 3, "is_polar": false, "nearest_neighbours_Å": {"Ni–Ni": 2.45, "Nb–Ni": 2.5, "Ni–Al": 2.5}, "neighbours": {"Nb": "12 Ni (4 at 2.50 and 8 at 2.55 Å) [cuboctahedron]", "Ni1, Ni2 and Ni3": "12 Ni at 2.45 to 2.50 Å [cuboctahedron]", "Ni4": "2 Nb at 2.50 Å, 2 Al at 2.50 Å and 8 Ni at 2.53 Å [cuboctahedron]", "Ni5": "10 Ni at 2.45 to 2.53 Å, 1 Al at 2.52 Å and 1 Nb at 2.55 Å [cuboctahedron]", "Al": "12 Ni (4 at 2.50 and 8 at 2.52 Å) [cuboctahedron]"}, "shortest_distances_of_other_pairs_Å": {"Nb–Al": 3.54}, "lowest_mixture_of_other_formulas": [{"formula": "NbNi6Al", "space_group": "P4/mmm", "share_of_atoms": 0.5, "formation_energy_eV_per_atom": -0.372, "structure_is_from": "Alexandria"}, {"formula": "Ni", "share_of_atoms": 0.5}], "energy_above_that_mixture_meV_per_atom": 47}, "notes_on_the_results": {"notes": ["The relaxed crystal is itself among the listed phases, one from Alexandria."]}, "run_times": {"relaxation_and_ground_state": ["The learned potential PET-OMat, first guess at the structure, which DFT may not use (16 atoms): 9 s on 4 vCPUs (AMD EPYC).", "r²SCAN single point, 11 runs (16 atoms): from 12 s (256 k-points, light settings) to 44 s (256 k-points, spin-polarised, light settings) on 4 vCPUs, summing to 5.3 min.", "r²SCAN single point, 5 runs: from 16 s (16 atoms, 1,210 k-points) to 92 s (32 atoms, 588 k-points, spin-polarised) on 16 vCPUs (AMD EPYC), summing to 3.7 min.", "r²SCAN relaxation, 3 runs (5 steps): from 10 s (16 atoms, 216 k-points) to 2.6 min (32 atoms, 588 k-points, spin-polarised) on 16 vCPUs (AMD EPYC), summing to 3.1 min.", "r²SCAN single point with band energies (16 atoms, 1,176 k-points, bands at 144 k-points, spin-polarised): 49 s on 16 vCPUs (AMD EPYC).", "Together these used 2.4 vCPU-hours."]}}